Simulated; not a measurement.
{"formula": "KCeBr4", "space_group": "C2/m", "property": "relaxed structure and formation energy", "method": {"name": "r²SCAN+rVV10", "program": "dft", "known_error": "On layered crystals in our tests, it missed measured formation enthalpies by 0.08 eV per atom and volumes by 1.9% on average. Its competing phases and elements may have used any of our builds. Put on one zero, their energies agreed within 0.13 meV per atom in nine of ten, but about one magnetic run in fifty ended in another state."}, "notes": ["DFT took every step of the relaxation. No distortion of lower symmetry was looked for, except any that an order of spins or orbitals brings, so the crystal may be unstable against one.", "The hull is built from a list of measured and predicted phases of these elements, in the same method. Most of those were relaxed by a learned potential and then loosely by DFT, which in a few left the potential's cell as it was.", "A label such as Br1 counts that element's sites, in the structure's order.", "The formation energy is relative to bcc K, fcc Ce and solid Br₂.", "Our list of phases has no other structure of this formula, so none was compared.", "r²SCAN leaves the 4f electron of trivalent Ce at the Fermi level, which can make an insulator a metal. A partly filled 4f shell has several states in r²SCAN, and a calculation can end in one that is up to 0.1 eV per atom above the lowest.", "r²SCAN+rVV10 can choose the wrong magnetic order, or give one to a crystal that really has none.", "The moment on Ce is the spin alone, without the orbital moment, which opposes the spin and is usually larger."], "caution": "Some of these results are doubtful; see the notes after them.", "values": {"formation_energy_eV_per_atom": -2.06, "energy_above_hull_meV_per_atom": 86, "cohesive_energy_eV_per_atom": 3.93, "band_gap_eV": 1.04, "gap_is_direct": true, "least_direct_gap_eV": 1.04, "density_g_per_cm3": 3.77, "volume_Å3_per_atom": 36.59, "magnetic_order": "ferromagnetic", "kind_of_order_is_decided_in_this_method": false, "net_moment_μB_per_formula_unit": 1.0, "dimensions_of_bonding": 2, "is_polar": false, "nearest_neighbours_Å": {"Ce–Br": 2.86, "K–Br": 3.26}, "neighbours": {"K": "6 Br (4 at 3.26 and 2 at 3.33 Å) [KBr₆ octahedron, angles 74 to 106°]", "Ce": "6 Br (2 at 2.86 and 4 at 2.97 Å) [CeBr₆ octahedron, angles 79 to 101°]", "Br1": "2 Ce at 2.97 Å (101° apart) and 1 K at 3.33 Å", "Br2": "1 Ce at 2.86 Å and 2 K at 3.26 Å"}, "lowest_mixture_of_other_formulas": [{"formula": "K2CeBr5", "space_group": "Pnma", "share_of_atoms": 0.667, "formation_energy_eV_per_atom": -2.126, "structure_is_from": "the Materials Project"}, {"formula": "CeBr3", "space_group": "P6_3/m", "share_of_atoms": 0.333, "formation_energy_eV_per_atom": -2.185, "structure_is_from": "the Materials Project"}], "energy_above_that_mixture_meV_per_atom": 86, "lower_form_from_a_second_start": {"space_group": "C2/m", "cell": {"a": 9.042, "b": 5.301, "c": 9.027, "beta": 110.1}, "sites": [["K", "2a", 0, 0, 0], ["Ce", "2d", 0, 0.5, 0.5], ["Br", "4i", 0.1368, 0, 0.4101], ["Br", "4i", 0.3891, 0, 0.1586]]}}, "structure": {"cell": {"a": 11.896, "b": 4.573, "c": 8.345, "beta": 104.72}, "sites": [["K", "2a", 0, 0, 0], ["Ce", "2d", 0, 0.5, 0.5], ["Br", "4i", 0.1287, 0, 0.4046], ["Br", "4i", 0.3671, 0, 0.1624]], "relaxed_in": "r²SCAN+rVV10", "before_relaxation": {"source": "a calculated one from the Alexandria database", "space_group": "C2/m", "cell": {"a": 13.276, "b": 4.564, "c": 8.455, "beta": 102.64}, "sites": [["K", "2a", 0, 0, 0], ["Ce", "2d", 0, 0.5, 0.5], ["Br", "4i", 0.1209, 0, 0.4078], ["Br", "4i", 0.3818, 0, 0.1732]]}}, "notes_on_the_results": {"notes": ["A second start reached a lower form with another magnetic state, so the kind of order isn't decided.", "Through its 6 Br, Ce shares edges with 2 Ce. That count leaves out K.", "The strongest bonds, judged by their lengths, form layers, and the shortest contact between those is Br–Br at 3.71 Å.", "Started from a learned potential's guess instead, DFT relaxes the crystal into another form, with space group C2/m and 33.86 Å³ per atom, which is 7 meV per atom lower, and which the energy above the hull doesn't count. That form is antiferromagnetic, with moments of up to 1.00 μB within atomic spheres.", "Neighbours in that form: K has 8 Br (2 at 3.31, 4 at 3.33 and 2 at 3.48 Å) [KBr₈ cube]. Ce has 8 Br (2 at 2.89, 2 at 3.10 and 4 at 3.15 Å) [CeBr₈ cube]. Br1 has 3 Ce (1 at 3.10 and 2 at 3.15 Å) and 1 K at 3.48 Å. Br2 has 1 Ce at 2.89 Å and 3 K (1 at 3.31 and 2 at 3.33 Å).", "The other values and the later notes are of the crystal, and not of that form.", "The magnetic order is undecided, since the lowest states are too close to rank with confidence.", "The magnetic order is in doubt, since the runs that ranked the orders may have filled the orbitals differently.", "An earlier run with moments ended about 30 meV per atom below the ground state that is given, in a state of the electrons that the final runs didn't find again. So the crystal's energy is probably too high by about that, and the differences between its magnetic orders are in doubt.", "The band gap is direct, at the zone-boundary point k = (0.5, 0.5, 0). Both edges of the gap belong to the majority spin. The valence bands are as high at the zone-boundary point k = (0.5, 0.5, −0.5), to within 0.01 eV. Here k is in the reciprocal axes of the conventional cell.", "Beside the open 4f shell of trivalent Ce, the gap in r²SCAN+rVV10 usually opens at the 4f levels, and one of this size was typically a third of HSE06's in our tests."]}, "run_times": {"relaxation_and_ground_state": ["The learned potential PET-MAD, first guess at the structure, which DFT may not use (6 atoms): 8 s on 4 vCPUs (AMD EPYC).", "r²SCAN+rVV10 single point, 17 runs (spin-polarised): from 28 s (6 atoms, 48 k-points, light settings) to 2.5 min (6 atoms, 64 k-points) on 4 vCPUs (Intel Xeon), summing to 19 min.", "r²SCAN+rVV10 single point, 5 runs (spin-polarised): from 22 s (12 atoms, 40 k-points, light settings) to 2.5 min (12 atoms, 96 k-points) on 16 vCPUs, summing to 5.2 min.", "r²SCAN+rVV10 relaxation, 12 runs (spin-polarised): from 21 s (6 atoms, 50 k-points, 4 steps) to 6.9 min (12 atoms, 60 k-points, 12 steps) on 16 vCPUs, summing to 22 min.", "r²SCAN+rVV10 relaxation, 2 runs (6 atoms, spin-polarised): 1.8 min (30 k-points, 3 steps) and 4.5 min (24 k-points, 7 steps) on 4 vCPUs (Intel Xeon).", "r²SCAN+rVV10 relaxation (12 atoms, 96 k-points, spin-polarised, 2 steps): 82 s on 32 vCPUs (Intel Xeon).", "r²SCAN+rVV10 single point, 3 runs (light settings): from 7 s (6 atoms, 30 k-points) to 21 s (12 atoms, 18 k-points, spin-polarised) on 4 vCPUs (Intel Xeon), summing to 39 s.", "r²SCAN+rVV10 single point, 2 runs (12 atoms, spin-polarised, light settings): 7 s (24 k-points) and 13 s (48 k-points) on 16 vCPUs (Intel Xeon).", "r²SCAN+rVV10 single point with band energies, 2 runs (6 atoms, 192 k-points, spin-polarised): 40 s (bands at 33 k-points) and 49 s (bands at 91 k-points) on 16 vCPUs (Intel Xeon).", "Together these used 10 vCPU-hours."]}}